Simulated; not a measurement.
{"formula": "Y12Co6Sb", "space_group": "Im-3", "property": "Mössbauer parameters", "of": {"nucleus": "121Sb"}, "method": {"name": "r²SCAN", "program": "dft", "known_error": "In our tests its isomer shifts missed 16 measured ones by 0.5 mm/s on average, and its quadrupole couplings missed 83 measured ones of various elements, three of them Sb's, by 10% in the median."}, "notes": ["The parameters are for atoms at rest. Velocities are for the γ ray of 37.13 keV.", "The hyperfine field rests on the calculated magnetic order, leaves out its orbital and dipolar parts, and isn't given as a value. At Sb in Pd₂MnSb it was 15% too large (Phys. Rev. C 13, OSTI 7362589).", "The isomer shift is against InSb, from the density at the nucleus by a straight line that is fitted to the measured shifts of 16 sites. In our tests that line put InSb itself at +0.47 mm/s, and not at zero. How well it ranks similar crystals hasn't been tested.", "The values leave out spin–orbit coupling.", "The remaining notes are on the crystal's structure and ground state.", "r²SCAN puts the magnetic metals Cr, Fe and Co too low in energy beside many of their compounds, so one that has been made can seem unstable, most of all where that element is among its competing phases.", "r²SCAN can give a metal moments that are too large, or that the real one lacks, and can choose the wrong order."], "structure": {"cell": {"a": 9.729}, "sites": [["Y", "24g", 0, 0.1946, 0.3036], ["Co", "12e", 0.1109, 0, 0.5], ["Sb", "2a", 0, 0, 0]], "relaxed_in": "r²SCAN", "starting_structure": "a calculated one from the Alexandria database"}, "values": {"sites": {"Sb": {"isomer_shift_mm_per_s": 1.56, "quadrupole_coupling_mm_per_s": 0, "contact_hyperfine_field_T": null}}}, "ground_state": {"method": "r²SCAN", "program": "dft", "energy_above_hull_meV_per_atom": 16, "magnetic_order": "ferrimagnetic"}, "notes_on_the_results": {"notes": ["At Sb the calculation gives a contact hyperfine field of −1.6 T, counted as positive along the crystal's net spin moment.", "By Löwdin's projections, Sb's valence shell holds 1.57 s and 4.00 p electrons. These counts move charge from anions to cations, so they compare only between sites with like neighbours, and to about 0.03 electron. In a few test crystals an s electron was worth about −19 mm/s of shift, and a p electron +1."]}, "run_times": {"this_property": ["r²SCAN single point with electric field gradients, 2 runs (19 atoms, spin-polarised): 50 s (6×6×6 k-mesh) and 92 s (8×8×8 k-mesh) on 16 vCPUs (Intel Xeon).", "r²SCAN single point (19 atoms, 6×6×6 k-mesh, spin-polarised): 65 s on 16 vCPUs (Intel Xeon).", "Together these used 55 vCPU-minutes."]}}